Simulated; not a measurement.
{"step": "CH2C(C)CH2* → CH2CC* + CH2*", "face": "NiAl(100)", "about": "Part of a network of reactions for the thermal atomic layer deposition of NiAl on itself. The slab was cut from the crystal at rev-vdW-DF2's lattice (a = 2.881 Å), and is 8.6 Å thick, with its lowest 57% of atoms held and Al outermost. In rev-vdW-DF2 its surface energy is 26% above that of the lowest face that was tried, (110), at chemical potentials midway between those of the film's equilibria with its two neighbouring solids. In rev-vdW-DF2's tests of this slab with Cl, CO and an adatom, a finer k-mesh than the energies' moved an energy of adsorption by up to 0.02 eV (1.4%), a wider cell (where the site was the same) by 0.007 eV (0.4%), and more held layers by 0.03 eV (1.9%), where the percentages are of those energies' mean size.", "method": "Plane-wave PAW DFT in our DFT code. rev-vdW-DF2 made the structures and vibrations, from starts that learned potentials proposed, and r²SCAN+rVV10, optB88-vdW and RPBE are single points on those structures. optB88-vdW is close kin to rev-vdW-DF2, so their agreement shows little, and RPBE has no dispersion, so it binds large fragments too weakly. A star marks what is adsorbed. Each fragment is alone in its cell on a clean face, where a film that grows is crowded and rough. Energies are electronic, with no zero-point energy unless they say so. The slab is Al48Ni36, with its lowest 48 atoms held, in a cell of 1.00 nm² by 25 Å, with a dipole correction. Its k-mesh is 2×2 shifted for structures and 3×3 shifted for energies, which are extrapolated from a Gaussian smearing of 0.2 eV. Each energy had a search for lower electronic states. rev-vdW-DF2's also tested for a magnet, and the other methods have spin only where it found one. Wavenumbers are with the slab held still, so by the reduced mass the stretch of a bond to one of its atoms is too low, by up to about half where that atom is much the lighter. Reactants and products are each at their lowest found, and apart, from runs that aren't among those timed here. Atoms count as bonded within 1.22 times the sum of their covalent radii plus 0.1 Å, and hollows of different stacking aren't told apart.", "search": "The learned potential PET-MAD began 18 scans and 40 guesses with the bonds half made, and refined the lowest, which it also tried at 24 other places. Another learned potential climbed from 32 copies of the lowest tops. DFT tried 2 of the lowest paths, and a lower one may exist. Moves between sites and conformers are taken to be faster than the step. One calculator jumped between all these structures, which is the likely cause of any warning on its trajectory's energy.", "known_errors": ["Against 15 barriers of small molecules on Ru, Rh, Ir and NiAl, derived from measurements (three are those of functionals that match molecular beams, one of them RPBE), the mean absolute error was 0.41 eV (46% of the mean size) in rev-vdW-DF2, 0.50 (55%) in r²SCAN+rVV10, 0.35 (39%) in optB88-vdW and 0.16 (18%) in RPBE. On average rev-vdW-DF2 put the 7 from the gas 0.56 eV (77%) too low, the 5 splittings on the surface 0.29 eV (31%) too low and the 3 recombinations 0.28 eV (22%) too high. In rev-vdW-DF2, 29 differences between them of over 0.2 eV (0.87 on average) were 58% off, and 86% had the right sign. So rev-vdW-DF2 missed our pass mark (0.2 eV and 25%, with differences under 50% off and 85% right in sign). RPBE met it. Trends between faces are barely tested. No measured case had a halogen, a precursor or a large ligand, or was on Mo or a silicide.", "A random 162 steps were searched again on PET-MAD alone, about three times as hard and from another seed. In rev-vdW-DF2 its top was over 0.1 eV lower (about 14% of a typical barrier) in 24, and that much higher in 11. Only 10 of the lower ones were converged saddles that lead to the products, and those were at most 0.5 eV lower.", "As a test of the program alone, VASP made r²SCAN+rVV10 single points on the same structures for 1099 steps of smaller fragments without spin. Its barriers differed from our DFT code's by a mean 0.004 eV (0.6% of their mean size), and by at most 0.03."], "outcome": "The top is a saddle that was converged on DFT's forces, with a negative curvature along its mode. DFT relaxations from its two sides gave the structures before and after it. Those could stop at 0.05 eV/Å, so either may be a shelf and no true minimum.", "top_above_the_reactants_eV": {"rev-vdW-DF2": 1.85, "r²SCAN+rVV10": 1.98, "optB88-vdW": 1.8, "RPBE": 1.83, "range": "0.18 eV, 10% of their mean size (0.18 eV without RPBE)"}, "reaction_energy_eV": {"rev-vdW-DF2": 0.16, "r²SCAN+rVV10": 0.14, "optB88-vdW": 0.09, "RPBE": 0.15, "range": "0.07 eV, 52% of their mean size (0.07 eV without RPBE)", "signs": "agree"}, "rates": {"about": "By transition-state theory, at kT/h over the highest in free energy of the top and the two sides, with no tunnelling, diffusion or count of equivalent paths. Where two fragments meet, a constant is per site, and is to be multiplied by both coverages. The adsorbate's atoms vibrate harmonically on a rigid slab, with imaginary modes and those under 50 cm⁻¹ raised to that, which understates the entropy of what is loosely bound.", "°C": [200, 300, 400], "forward": {"rev-vdW-DF2_zero_point_change_to_the_top_eV": -0.12, "rev-vdW-DF2_prefactor_over_the_top_at_300_°C_per_s": "2.0e+13", "log10_rate_constant_per_s": {"rev-vdW-DF2": [-5.3, -1.9, 0.4], "r²SCAN+rVV10": [-6.7, -3.1, -0.6], "optB88-vdW": [-4.7, -1.4, 0.8], "RPBE": [-5.1, -1.8, 0.6], "range": [2.0, 1.7, 1.4], "range_without_RPBE": [2.0, 1.7, 1.4]}}, "backward": {"rev-vdW-DF2_zero_point_change_to_the_top_eV": -0.03, "rev-vdW-DF2_prefactor_over_the_top_at_300_°C_per_s": "1.4e+13", "log10_rate_constant_per_s": {"rev-vdW-DF2": [-4.7, -1.5, 0.7], "r²SCAN+rVV10": [-6.2, -2.8, -0.4], "optB88-vdW": [-4.8, -1.6, 0.6], "RPBE": [-4.5, -1.4, 0.8], "range": [1.7, 1.4, 1.2], "range_without_RPBE": [1.5, 1.3, 1.1]}}}, "in_rev-vdW-DF2": {"apart": {"CH2C(C)CH2*": "C to 2 Al; C to 1 Al (×2)", "CH2*": "C to 2 Al", "CH2CC*": "C to 2 Al and 1 Ni; C to 2 Al; C to 1 Al"}, "along_the_path": {"before": {"eV_against_the_top_on_the_structures_mesh": -1.86, "parting_C2–C6_Å": 1.46, "bonded": "C to 2 Al; C to 1 Al (×2)"}, "top": {"eV_against_the_top_on_the_structures_mesh": 0.0, "parting_C2–C6_Å": 2.18, "bonded": "C to 2 Al (×2); C to 1 Al (×2)"}, "after": {"eV_against_the_top_on_the_structures_mesh": -1.11, "parting_C2–C6_Å": 3.87, "bonded": "C to 2 Al (×2); C to 1 Al (×2)"}}, "at_the_top": {"bonds_to_the_slab_Å": {"C1–Al(s)": [1.96, 2.06], "C2–Al(s)": [2.23], "C3–Al(s)": [2.1], "C6–Al(s)": [2.05, 2.21]}, "own_bonds_Å": {"C1–C2": 1.34, "C2–C3": 1.46, "C3–H4": 1.1, "C3–H5": 1.1, "C6–H7": 1.1, "C6–H8": 1.1}, "bader_charge_e": -3.06, "bader_charges_e": {"C1": -1.23, "C2": -0.38, "C3": -0.51, "H4": 0.02, "H5": 0.03, "C6": -1.04, "H7": 0.03, "H8": 0.02}, "work_function_eV": {"clean": 4.22, "with_it": 4.1}, "largest_move_of_a_slab_atom_Å": 0.36, "wavenumbers_cm-1": "362i 133 186 224 281 346 371 461 473 552 591 648 796 843 900 988 1034 1313 1382 1472 2957 2961 3035 3040", "structure_Å": "C1 0.00 0.00 1.17; C2 0.74 0.99 1.68; C3 0.38 2.33 2.11; H4 1.21 2.98 2.43; H5 -0.43 2.34 2.85; C6 2.86 0.49 1.73; H7 2.57 -0.39 2.31; H8 3.26 1.28 2.38; Al(s) -1.76 0.23 0.11; Al(s) 0.55 -1.42 -0.07; Al(s) 2.10 1.10 -0.08; Al(s) -0.24 2.84 0.18; Al(s) 4.29 -0.28 0.23"}}, "run_times": ["a search for a fragment's poses with the learned potential PET-MAD (92 atoms): 569 s on 16 vCPUs (Intel Xeon).", "a search for a step's saddles with the learned potential PET-MAD (92 atoms): 688 s on 16 vCPUs (AMD EPYC).", "rev-vdW-DF2 search for a saddle and its ends in our DFT code, with the learned potential PET-MAD choosing the steps (92 atoms): 639 s on 16 vCPUs (Intel Xeon).", "rev-vdW-DF2 relaxation of a slab in our DFT code (84 atoms): 53 s on 16 vCPUs (Intel Xeon).", "rev-vdW-DF2 single point on a slab in our DFT code, with a search for lower electronic states, 3 runs (84 to 92 atoms): 25 to 516 s each on 16 vCPUs (AMD EPYC, Intel Xeon).", "r²SCAN+rVV10 single point on a slab in our DFT code, with a search for lower electronic states, 2 runs (84 to 92 atoms): 200 to 214 s each on 16 vCPUs (Intel Xeon).", "optB88-vdW single point on a slab in our DFT code, with a search for lower electronic states, 2 runs (84 to 92 atoms): 37 to 84 s each on 16 vCPUs (AMD EPYC, Intel Xeon).", "RPBE single point on a slab in our DFT code, with a search for lower electronic states, 2 runs (84 to 92 atoms): 58 to 91 s each on 16 vCPUs (Intel Xeon).", "searches for saddles and their ends with a learned potential, and not DFT (92 atoms): 19 s on one shared H100.", "rev-vdW-DF2 force constants of an adsorbate by finite differences in our DFT code, 2 runs (92 atoms): 287 to 294 s each on 16 vCPUs (AMD EPYC)."]}